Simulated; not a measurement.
{"property": "XPS core-level shifts at a defect", "host": "rutile GeO₂", "formula": "GeO2", "space_group": "P4_2/mnm", "defect": "a vacancy of O next to a vacancy of O", "symbol": "v_O–v_O(+2)", "charge": 2, "series": ["Core-level shifts of the host's atoms around native defects in rutile GeO₂"], "method": "Every value is calculated by DFT, and not measured, in the plane-wave PAW program VASP 6.6.1. The cell has 144 sites, on a lattice from r²SCAN in our DFT code, with one mean-value k-point, a cutoff of 410 eV, a finer grid for the density than usual and the PAW files Ge_d_GW and O. The start is the lowest state of this charge in an earlier search of many sites, shapes and spins, in r²SCAN and HSE06. Its relaxation is in the meta-GGA r²SCAN, as a closed shell. That state's bonds, charges and core levels are used to choose at most three atoms, within 5.5 Å of the defect. On that structure, r²SCAN, the screened hybrid HSE06 and the GGA PBEsol give each one's binding energy as the difference of two total energies (ΔSCF), without and with a whole core hole. Its electron leaves the cell, the valence electrons relax, and the atoms and the other core electrons are held. The hole has no spin, and there is no spin–orbit coupling. Such an energy holds a constant of the PAW file, so only its shift is given, from a reference in the same supercell. Our own code aligns each cell with the perfect one by its far atoms' core levels, and takes out the potential of a charged defect's images, as Kumagai and Oba's point charges (Phys. Rev. B 89, 195205) in the crystal's calculated static permittivity. Bader charges are from critic2, with the smooth valence density summed in the whole density's basins, so they can differ from all-electron ones. The warm-ups start from neutral atoms' density, which in a charged cell draws a harmless warning from VASP's mixer (BRMIX).", "definitions": "A positive shift is to a higher binding energy. It's that between two peaks of one sample, with one Fermi level, in the limit of few defects. A defect that moves the Fermi level also moves all the peaks together, which isn't counted. A charged defect's own potential is counted, with no screening by free carriers or by a nearby defect of the other sign. The initial-state part is from the Kohn–Sham core level in the ground state, and the screening part is the rest, which is negative where the electrons screen the hole better than at the reference. The final state is the one that an SCF with a closed shell reached, and there are no satellites, widths or intensities. Few atoms lie beside a dilute defect, so a shift doesn't show that its peak could be seen. A small v is a vacancy.", "lab_check": "This method missed its lab check, whose mark was a mean miss of 25%. On 36 shifts of a host's atom with one or two known bonds changed, r²SCAN's mean miss was 0.63 eV, or 56% of the measured shifts' mean size (59% in HSE06 and 52% in PBEsol). Of the 34 that were measured at 0.3 eV or more, it gave 33 the right sign and 1 almost no shift, but it gave the smaller shift of Si–H in silicon the wrong sign. All are lines of O, C, Si, Ge or As, so no metal's line was checked, and none was measured at a lone defect in a bulk crystal. They are of the same bond at a surface, at an interface or in a film, where its strain, screening and charge differ. Our shift was too large in 13 of the 14 where our defect was charged (mostly O–H), and too small in 15 of the 22 where it was neutral. On 6 shifts between two forms of a guest, mostly in heavily doped or implanted samples, r²SCAN's mean miss was 2.55 eV (89%), with every sign right. Most of that miss is from two shifts in SiO₂ between forms of opposite charge, which it made about 2.5 times too large.", "known_error": "In our tests in r²SCAN, a cell about twice as large moved 35 shifts at 16 charged defects by a mean 0.02 eV (1.5% of their mean size) and at most 0.08, and 12 shifts at 6 neutral ones by a mean 0.04 eV (6%) and at most 0.15, at a deep defect in silicon. A cutoff of 600 eV with harder PAW files for the light elements moved 20 shifts by a mean 0.01 eV (0.7%). Like atoms' core levels in the perfect cells differ by up to 0.04 eV, and mostly by under 0.01, so a shift of under 0.1 eV means little. Searching 61 defects again, with three times the random moves, found a lower state at 7 of their 183 stable charges (4%).", "notes": ["Any electrons in the empty site are counted in its neighbours' Bader charges, and can be shared out unevenly among like atoms, so only their sum is reliable."], "lines": [{"line": "Ge 2p", "atom": "Ge2", "which": "the Ge whose bonds the defect changes most, or one of several such, which is on or near a site of its own, 1.9 Å from the nearest part of the defect", "neighbours_in_r²SCAN": "4 O at 1.86 to 1.90 Å", "Bader_charge_in_r²SCAN_e": 1.9, "against": "the line of Ge in the perfect crystal", "shift_eV": {"r²SCAN": 0.36, "HSE06": 0.41, "PBEsol": 0.41}, "agreement_between_methods": "The three methods agree on the sign. They span 0.05 eV, or 13% of their mean size.", "parts_in_r²SCAN_eV": {"initial_state": 0.95, "screening": -0.59}, "alignment_and_images_included_in_r²SCAN_eV": 0.45, "reference_sites_in_r²SCAN": [{"neighbours": "6 O at 1.88 to 1.91 Å", "Bader_charge_e": 2.58}]}, {"line": "O 1s", "atom": "O17", "which": "of the O at and around the defect, the one with the largest initial-state shift, which is on or near a site of its own, 3.9 Å from the nearest part of the defect", "neighbours_in_r²SCAN": "3 Ge at 1.76 to 1.87 Å", "Bader_charge_in_r²SCAN_e": -1.31, "against": "the line of O in the perfect crystal", "shift_eV": {"r²SCAN": 1.15, "HSE06": 1.17, "PBEsol": 1.11}, "agreement_between_methods": "The three methods agree on the sign. They span 0.06 eV, or 5% of their mean size.", "parts_in_r²SCAN_eV": {"initial_state": 0.95, "screening": 0.2}, "alignment_and_images_included_in_r²SCAN_eV": 0.37, "reference_sites_in_r²SCAN": [{"neighbours": "3 Ge at 1.88 to 1.91 Å", "Bader_charge_e": -1.29}]}], "structure_in_r²SCAN": {"shape": "A 3-fold site of O is empty. A 3-fold site of O is empty. The two empty sites are 2.42 Å apart.", "largest_force_eV_per_Å": 0.03, "triplet_above_the_closed_shell_at_this_structure_and_k_point_eV": 2.71, "nearest_and_most_shifted_atoms": {"columns": "atom, x, y and z (Å from the defect's middle), Bader charge (e), and initial-state shift (eV; Ge 2p and O 1s) from its own site in the perfect crystal, or for one of the defect's own atoms from its reference", "rows": ["Ge1 0.000 0.000 1.427 +1.90 +0.95", "Ge2 0.000 0.000 -1.428 +1.90 +0.95", "Ge3 2.356 -2.356 0.000 +2.50 +0.86", "Ge4 -2.356 2.357 0.000 +2.50 +0.86", "O5 2.997 -1.311 1.388 -1.27 +0.88", "O6 -1.311 2.997 1.387 -1.27 +0.88", "O7 1.311 -2.997 1.388 -1.27 +0.88", "O8 -2.997 1.311 1.388 -1.27 +0.88", "O9 1.311 -2.997 -1.388 -1.27 +0.88", "O10 2.997 -1.311 -1.388 -1.27 +0.88", "O11 -2.997 1.311 -1.388 -1.27 +0.88", "O12 -1.311 2.997 -1.388 -1.27 +0.88", "O13 1.341 1.341 1.400 -1.27 +0.79", "O14 -1.341 -1.342 1.400 -1.27 +0.79", "O15 -1.341 -1.342 -1.400 -1.27 +0.79", "O16 1.342 1.341 -1.401 -1.27 +0.79", "O17 3.600 -3.600 0.000 -1.31 +0.95", "O18 -3.600 3.600 0.000 -1.31 +0.95"]}, "primitive_cell_Å": ["0.0000 0.0000 2.8701", "4.4116 0.0000 0.0000", "0.0000 4.4116 0.0000"], "supercell_matrix": [[3, 0, 2], [-3, 2, 0], [-3, 0, 2]], "nearest_image_Å": 12.3}, "run_times": ["r²SCAN relaxation in VASP, with core levels and a triplet's single point (142 atoms): 608 s on 16 vCPUs (Intel Xeon).", "r²SCAN relaxation of the perfect cell in VASP, with core levels (144 atoms): 446 s on 16 vCPUs (AMD EPYC).", "r²SCAN single point in VASP, and its Bader charges in critic2, 2 runs (142 to 144 atoms): 419 to 471 s each on 16 vCPUs (AMD EPYC).", "r²SCAN single points without a core hole and with each, in VASP, from a semilocal warm-up, 3 runs (142 to 144 atoms): 334 to 1,006 s each on 16 vCPUs (AMD EPYC, Intel Xeon).", "HSE06 single point without a core hole, in VASP, from a semilocal warm-up, 2 runs (142 to 144 atoms): 815 to 1,291 s each on 16 vCPUs (AMD EPYC, Intel Xeon).", "HSE06 single point with a core hole, in VASP, from a semilocal warm-up, 4 runs (142 to 144 atoms): 765 to 2,000 s each on 16 vCPUs (AMD EPYC, Intel Xeon).", "PBEsol single points without a core hole and with each, in VASP, from a semilocal warm-up, 3 runs (142 to 144 atoms): 226 to 600 s each on 16 vCPUs (AMD EPYC).", "PBEsol single point without a core hole, in VASP, from a semilocal warm-up (144 atoms): 263 s on 16 vCPUs (AMD EPYC)."]}